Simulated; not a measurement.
{"formula": "InAlO3", "space_group": "P6_3/mmc", "property": "point defect", "of": {"defect": "interstitial H"}, "method": {"name": "r²SCAN supercell at one k-point, searched from several starting structures in PBEsol, corrected for its size, and set against HSE06's band edges", "program": "VASP 6.6.1, with our DFT code for the band edges and the permittivity, and pydefect 0.10.1 for the correction", "known_error": "Hydrogen's levels were 0.07 eV from measured ones on average in eight semiconductors, though in wide gaps it came out deep where a shallow state is also seen; formation energies were 0.5 eV off for Schottky and Frenkel pairs, nearly all in halides, and a like calculation of neutral oxygen vacancies was 0.8 eV off."}, "notes": ["Charges from +1 to −1 were calculated, in a supercell of 90 atoms whose images lie 9.8 Å apart. There, at one mean-value k-point, away from Γ, VASP relaxed twelve defect structures with PBEsol, and then, with r²SCAN, the best at each charge that the defect held. A relaxation stops, often at its first step in the second functional, once it is predicted to gain under 4 meV more in the first or 8 meV in the second, and that gain is counted. One that runs out of steps may have up to 50 meV left. The size correction (after Kumagai and Oba) uses a static permittivity of 8.9 to 11.7 by axis.", "Only its likeliest places were calculated, so a lower one may have been missed. Only the nearest neighbours are listed, so longer bonds may be left out. HSE06 often makes so wide a gap too narrow, by a few tenths of an eV or, in the widest, by over 2 eV, so levels may lie further from one edge or both than is given, and one just inside the true gap may be missed. The edges' error also passes into the formation energies of charged states, and of those with a shallow or localised carrier.", "The remaining notes are on the crystal's structure and ground state.", "The gap in r²SCAN is typically 20 to 30% too narrow, by our tests."], "values": {"host_band_gap_eV": 4.05, "stable_charges": [1, -1], "transition_levels": [{"charges": "+1/-1", "above_valence_band_eV": 3.71, "below_conduction_band_eV": 0.34}], "formation_energy_with_fermi_level_at_valence_band_top_eV": {"+1": -1.33, "-1": 6.1}, "formation_energy_with_fermi_level_in_mid_gap_eV": 0.7, "growth_for_these_energies": {"favours_the_defect": "most", "chemical_potentials_from_elements_at_0_K_eV": {"H": -0.71}, "in_equilibrium_with": ["H₂ gas at 1000 K and 1 bar"]}}, "structure": {"cell": {"a": 3.251, "c": 11.871}, "sites": [["In", "2a", 0, 0, 0], ["Al", "2c", "1/3", "2/3", 0.25], ["O", "2b", 0, 0, 0.25], ["O", "4f", "1/3", "2/3", 0.0917]], "relaxed_in": "r²SCAN", "starting_structure": "a calculated one from the Materials Project"}, "ground_state": {"method": "r²SCAN", "program": "our DFT code", "energy_above_hull_meV_per_atom": 32, "magnetic_order": "none"}, "notes_on_the_results": {"notes": ["Aligned by the mean electrostatic potential, HSE06's valence-band top lies 0.84 eV below r²SCAN's, and its conduction-band bottom 0.17 eV above r²SCAN's, whose gap is 3.05 eV with the supercell's settings. Unless it is said below, a deep level stays put while those edges move, so its depth changes by that edge's shift.", "The level (+1/−1) takes more than one electron at once (negative U), and there the charge 0 lies 0.30 eV higher by a hydrogen-like estimate.", "At a charge of +1, it has 1 O at 0.98 Å. At a charge of −1, it has 3 Al at 1.73 Å and 3 O at 2.07 Å.", "H₂ is taken as no richer than at 1000 K and 1 bar, and all else is at 0 K. Steam and hydrogen's other gaseous compounds are counted only as solids at 0 K, so in a crystal that hydrogen reduces easily the true formation energy is higher. With the Fermi level less than 1.33 eV above the valence-band top its energy is below zero, so it would form until it had pushed the Fermi level back.", "The remaining notes are on the crystal's structure and ground state.", "An estimate puts this formula's other structure higher. It rests on a stored DFT result in our DFT code's r²SCAN+rVV10, shifted by a fit to the scale of our DFT code's r²SCAN. Only the shift depends on a structure that a learned potential relaxed."]}, "run_times": {"this_property": ["Our DFT code, r²SCAN single point (10 atoms, 98 k-points): 3 s on 4 vCPUs (AMD EPYC 9R45).", "Our DFT code, HSE06 single point with band energies (10 atoms, 72 k-points, bands at 1 k-point): 7 s on 16 vCPUs (AMD EPYC).", "Our DFT code, r²SCAN single point with band energies (10 atoms, 243 k-points, bands at 4 k-points): 6 s on 4 vCPUs (AMD EPYC 7R13).", "Our DFT code, r²SCAN DFPT Γ-point phonons, permittivity and Born charges with their ground state (10 atoms, 98 k-points, further k-points of its own for the field's response): 20 s on 4 vCPUs (AMD EPYC 9R45).", "pydefect, finite-size charge corrections, 13 runs: 2 to 4 s each on 4 vCPUs (Intel Xeon), summing to 31 s.", "Its runs, timed or not, include those on the perfect crystal, and any on an element, but not those behind its hull of competing phases."]}}